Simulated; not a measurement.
{"formula": "TaPtTe5", "space_group": "Cmcm", "property": "surface energy and work function", "of": {"face": "(0 4 1)", "terminations": ["Te, with Te at 0.21 Å, PtTe (out of PtTe2) at 1.36 Å, Ta at 2.08 Å, Te at 2.21 Å, Te at 2.55 Å and Te at 2.89 Å beneath it as cut", "Te, with Te (out of PtTe2) at 1.34 Å, Ta at 2.08 Å, Te at 2.21 Å and Te at 2.89 Å beneath it as cut"]}, "method": {"name": "r²SCAN+rVV10 on a slab", "program": "dft", "known_error": "In our r²SCAN tests, work functions were 0.2 eV too low on average and up to 0.7 (37 faces of 16 crystals), and five elements' mean surface energies within 21% of measurement; compounds' are untested."}, "notes": ["The surface stress is rough: in our test on one face of a metal, it went from 0.8 to 1.9 N/m with the mesh and the thickness.", "Layers, chains or molecules can stay where the learned potential left them, with forces under the limit, so the outer atoms' moves are unsure.", "The cut isn't flat, but goes round some atoms.", "The slab's two sides differ, so its energy and stress are their means, and any pair of numbers is in the order of the terminations.", "The slab is bare and stoichiometric. A learned potential (PET-OMat) chose its cut and starting positions, from which r²SCAN+rVV10 relaxed it, with its middle held. A reconstruction may have been missed, and no other thickness was tried.", "The values leave out spin–orbit coupling."], "values": {"mean_surface_energy_J_per_m2": 0.31, "work_function_eV": [4.95, 4.97], "mean_tensile_surface_stress_averaged_over_directions_N_per_m": 0.2, "outer_atoms_move_out_from_slab_middle_A": [{"Te": -0.05}, {"Te": -0.11}]}, "structure": {"cell": {"a": 3.746, "b": 13.607, "c": 15.502}, "sites": [["Pt", "4a", 0, 0, 0], ["Ta", "4c", 0, 0.4898, 0.25], ["Te", "4c", 0, 0.8334, 0.25], ["Te", "8f", 0, 0.0999, 0.1483], ["Te", "8f", 0, 0.3918, 0.0806]], "relaxed_in": "r²SCAN+rVV10", "starting_structure": "a calculated one from the Materials Project", "slab": {"atoms": 56, "thickness_A": 13.3, "surface_cell": {"a": 3.75, "b": 31.8, "gamma": 86.6}}}, "ground_state": {"method": "r²SCAN+rVV10", "program": "dft", "energy_above_hull_meV_per_atom": 0, "magnetic_order": "none"}, "notes_on_the_results": {"notes": ["The cut breaks 0.8 Pt–Te (2.67 Å) and 0.8 Ta–Te (2.95 Å) bonds per nm², besides 1.7 Te–Te (3.32 Å) contacts, for the two new faces together."]}, "run_times": {"this_property": ["The learned potential PET-OMat, first guess at the structure, which DFT may not use (14 atoms): 8 s on 4 vCPUs (Intel Xeon).", "The learned potential PET-OMat, screening and relaxations of candidate slabs, 2 runs (at most 112 atoms): 4.6 min (1 face) and 6.8 min (15 faces) on 16 vCPUs (Intel Xeon).", "r²SCAN+rVV10 relaxation in a fixed cell (28 atoms, 30 k-points, cell with vacuum, 4 steps): 25 s on 16 vCPUs (AMD EPYC).", "r²SCAN+rVV10 single point, 2 runs: 87 s (28 atoms, 60 k-points, cell with vacuum) and 5.1 min (14 atoms, 600 k-points) on 4 vCPUs.", "r²SCAN+rVV10 single point (14 atoms, 600 k-points): 4 s on one H100 GPU.", "r²SCAN+rVV10 relaxation in a fixed cell (56 atoms, 20 k-points, cell with vacuum, 7 steps): 5.7 min on 16 vCPUs (AMD EPYC).", "r²SCAN+rVV10 single point (56 atoms, 30 k-points, cell with vacuum): 2.4 min on 16 vCPUs (AMD EPYC).", "Together these used 5.8 vCPU-hours and 4 s of an H100.", "These runs were for 2 cuts of its faces together."]}}